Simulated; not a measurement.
{"formula": "Gd2Pt", "space_group": "Pnma", "property": "magnetic ground state among collinear orders", "method": {"name": "r²SCAN", "program": "dft", "known_error": "On compounds whose moments are Gd's in our tests, it told rightly whether a magnet has a net moment or is an antiferromagnet in 74 of 88, and gave a net moment to 14 of the 68 antiferromagnets. Its competing phases and elements may have used any of our builds. Put on one zero, their energies agreed within 0.13 meV per atom in nine of ten, but about one magnetic run in fifty ended in another state."}, "notes": ["The moments are spins alone, and a site's is that within a sphere whose radius is about 0.4 of its atom's shortest bond.", "A label such as Gd1 counts that element's sites, in the structure's order.", "The values with spin–orbit coupling rest on a further run, with no atom moved and the spins started along c. All the others leave it out.", "r²SCAN can choose the wrong magnetic order in a metal."], "caution": "Some of these results are doubtful; see the notes after them.", "structure": {"cell": {"a": 7.17, "b": 4.851, "c": 8.87}, "sites": [["Gd", "4c", 0.0086, 0.25, 0.1671], ["Gd", "4c", 0.1453, 0.25, 0.5855], ["Pt", "4c", 0.2443, 0.25, 0.9079]], "relaxed_in": "r²SCAN", "starting_structure": "a measured one from the Crystallography Open Database"}, "values": {"magnetic_order": "ferromagnetic", "kind_of_order_is_decided_in_this_method": false, "net_moment_μB_per_formula_unit": 15.23, "magnetisation_T": 2.3, "site_moments_μB": {"Gd1": 7.18, "Gd2": 7.17, "Pt": -0.05}, "spin_polarisation_at_fermi_level_percent": -15, "with_spin_orbit": {"sizes_of_spin_moments_μB": {"Gd": 7.15}, "net_spin_moment_μB_per_formula_unit": 15.2}, "without_it_on_the_same_k_points": {"sizes_of_spin_moments_μB": {"Gd": 7.18}, "net_spin_moment_μB_per_formula_unit": 15.27}, "list_of_orders": [{"order": "parallel spins", "energy_meV_per_magnetic_atom": 0}, {"order": "spins opposed in all of the Gd1–Gd2 pairs at 3.44 Å, half at 3.45 Å, half of the Gd2–Gd2 pairs at 3.54 Å and all at 4.62 Å", "energy_meV_per_magnetic_atom": 5.0}, {"order": "spins opposed in none of the Gd1–Gd2 pairs at 3.44 Å, none at 3.45 Å, all of the Gd2–Gd2 pairs at 3.54 Å and all at 4.62 Å", "energy_meV_per_magnetic_atom": 8.3}]}, "ground_state": {"method": "r²SCAN", "program": "dft", "energy_above_hull_meV_per_atom": 10}, "notes_on_the_results": {"notes": ["By their coarse meshes of k-points, the list's energies can be several meV off.", "The polarisation is averaged over about 0.1 eV, and is negative since it favours the minority spin.", "The magnetic order is undecided, since the lowest states are too close to rank with confidence. One of them has opposed spins and no net moment, and the values are for another.", "This is the lowest state found from 17 collinear starts. The list's distances and energies, per Gd, are from rougher runs with fewer k-points, on the structure relaxed from parallel spins. With the two compared states relaxed and with the full k-points, the best other state lies 2.9 meV per Gd higher. The list leaves out further states, from +8.7 up."]}}